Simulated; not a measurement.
{"formula": "Mg2Pd5Sb2", "space_group": "P4/mmm", "property": "Mössbauer parameters", "of": {"nucleus": "121Sb"}, "method": {"name": "r²SCAN", "program": "dft", "known_error": "In our tests its isomer shifts missed 16 measured ones by 0.5 mm/s on average, and its quadrupole couplings missed 83 measured ones of various elements, three of them Sb's, by 10% in the median."}, "notes": ["The parameters are for atoms at rest. Velocities are for the γ ray of 37.13 keV. The coupling is eQVzz, for the ground level's tabulated quadrupole moment Q of −543 mb (Stone, IAEA, INDC(NDS)-0833, 2021).", "The isomer shift is against InSb, from the density at the nucleus by a straight line that is fitted to the measured shifts of 16 sites. In our tests that line put InSb itself at +0.47 mm/s, and not at zero. How well it ranks similar crystals hasn't been tested.", "Spin–orbit coupling is left out, which can move the gradients at and beside Sb. In our tests it moved some heavy elements' by next to nothing, and Bi's in Bi₂Se₃ by over half."], "structure": {"cell": {"a": 4.228, "c": 9.377}, "sites": [["Mg", "1a", 0, 0, 0], ["Mg", "1b", 0, 0, 0.5], ["Pd", "1c", 0.5, 0.5, 0], ["Pd", "4i", 0, 0.5, 0.1923], ["Sb", "2h", 0.5, 0.5, 0.3522]], "relaxed_in": "r²SCAN", "starting_structure": "a guess, made by putting other elements into a known structure and scaling its cell"}, "values": {"sites": {"Sb": {"isomer_shift_mm_per_s": 1.07, "quadrupole_coupling_mm_per_s": -6.04, "Vzz_1e21_V_per_m2": 13.8, "asymmetry": 0, "Vzz_axis": "along c (towards a neighbouring Sb)"}}}, "ground_state": {"method": "r²SCAN", "program": "dft", "energy_above_hull_meV_per_atom": 228, "magnetic_order": "none"}, "notes_on_the_results": {"notes": ["By Löwdin's projections, Sb's valence shell holds 1.61 s and 3.74 p electrons, of which the p orbital along the axis of Vzz holds 1.04 electrons, and the two across it 1.35 each on average. These counts move charge from anions to cations, so they compare only between sites with like neighbours, and to about 0.03 electron. In our tests such counts followed large changes of a gradient, but not always those of about 10%. In a few test crystals an s electron was worth about −19 mm/s of shift, and a p electron +1."]}, "run_times": {"this_property": ["r²SCAN single point with electric field gradients (9 atoms, 2,352 k-points): 29 s on 16 vCPUs (Intel Xeon).", "r²SCAN single point with electric field gradients (9 atoms, 1,152 k-points): 22 s on 4 vCPUs (AMD EPYC).", "r²SCAN single point (9 atoms, 576 k-points): 17 s on 4 vCPUs (AMD EPYC).", "Together these used 10 vCPU-minutes."]}}